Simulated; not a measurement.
{"formula": "La2Au3Zn2", "space_group": "Cmcm", "property": "plasma frequency and Fermi velocity", "method": {"name": "r²SCAN", "program": "The DFT code and BoltzTraP2 26.3.1", "known_error": "In our tests on 28 metals, its plasma frequencies missed the measured ones by 13% in the median and were mostly too high, most of all in the magnets Fe and FeSn, at 1.7 and 2.6 times the measured."}, "notes": ["BoltzTraP2 interpolated the bands from 846 irreducible k-points. The sums over the Fermi surface are at 300 K, without spin–orbit coupling. The plasma frequency is Drude's, unscreened. All electrons are taken to have one mean free path λ, which isn't calculated. Correlations that make electrons heavier are left out."], "structure": {"cell": {"a": 4.242, "b": 19.84, "c": 7.513}, "sites": [["La", "4c", 0, 0.0589, 0.25], ["La", "4c", 0, 0.8415, 0.25], ["Au", "4c", 0, 0.2249, 0.25], ["Au", "8f", 0, 0.4345, 0.0588], ["Zn", "8f", 0, 0.3091, 0.5639]], "relaxed_in": "r²SCAN", "starting_structure": "a calculated one from the Alexandria database"}, "values": {"plasma_frequency_eV": 3.28, "rms_fermi_velocity_1e5_m_per_s": 3.98, "resistivity_times_mean_free_path_1e-16_ohm_m2": 19.8, "lowest_plasma_frequency_eV": 2.08, "highest_plasma_frequency_eV": 4.42, "resistivity_times_mean_free_path_along_best_axis_1e-16_ohm_m2": 11.8, "resistivity_times_mean_free_path_along_worst_axis_1e-16_ohm_m2": 41.2}, "ground_state": {"method": "r²SCAN", "program": "dft", "energy_above_hull_meV_per_atom": 15, "magnetic_order": "none"}, "notes_on_the_results": {"notes": ["The plasma frequency is 4.42 eV along a, 2.92 along c and 2.08 along b, with a root mean square of 3.28. On their own k-mesh, these sums have 0.59 states per eV and atom at the Fermi level.", "The resistivity times λ is 11.8 × 10⁻¹⁶ Ω m² along a, 23.7 along c and 41.2 along b, with a harmonic mean of 19.8."]}, "run_times": {"this_property": ["r²SCAN single point with band energies, 7 runs (14 atoms, 162 k-points): from 12 s (bands at 51 k-points) to 71 s (bands at 846 k-points) on 16 vCPUs (AMD EPYC), summing to 4.5 min.", "BoltzTraP2, band interpolation and Boltzmann transport, 4 runs (14 atoms): from 2 s (10 bands, 51 irreducible k-points) to 6 s (11 bands, 846 irreducible k-points) on 4 vCPUs, summing to 15 s.", "Together these used 73 vCPU-minutes."]}}